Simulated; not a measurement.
{"material": "amorphous Al₂Hf₂O₇ on SiGe", "family": "amorphous insulators on silicon, germanium and other cubic channels", "design": {"channel": "SiGe", "host": "Al", "guest": "Hf", "share": 0.5, "nitrogen": 0}, "what": "one cell of amorphous Al₂Hf₂O₇", "formula": "Al20Hf20O70", "method": "Quenched from the melt with the learned potential PET-MAD, which also gave the vibrations, and relaxed with its cell in r²SCAN (our DFT code). The gap with vibrations is from one snapshot, so its difference from the gap at rest is noisy. A gap is at Γ. It passes over one filled level for every 20 anions, and up to as many empty ones that are spread over fewer than ten atoms. The optical permittivity is from r²SCAN in VASP.", "check_against_measurements": {"summary": "This method failed its check, against internal photoemission from one group on 12 channels and photoemission from seven groups on silicon. Between channels, a change in the insulator's conduction edge over the channel's valence edge was 0.68 eV off (root mean square), where 0.5 was allowed and predicting no change gives 0.70. A change of insulator was 0.69 eV off for electrons, against 0.64, and 0.87 for holes, against 0.92. Without silica, both were about twice as far off as predicting no change. Against internal photoemission, the conduction edges of insulators other than silica lay 0.5 eV too low on silicon, on average, and 0.5 eV too high on germanium. Barriers for holes were 0.7 eV too high on average, and Al₂O₃'s and HfO₂'s on silicon 0.9 to 2.3 eV too high. Nine of the alloy channels weren't compared, SiGe among them. The channel's gap, which the barrier for electrons subtracts, is unchecked, as are the density, the permittivity and the bonds.", "properties": {}}, "caveats": ["By our own rule, a cell is partly crystallised if its cations' strongest Bragg peak is over half a perfect crystal's. Glassy ones have 0.15 to 0.4 of it, and some lie between.", "The hybrid's gaps of these glasses can miss those of real films by about 2 eV either way. Silica's is 9.9 eV against a measured 8.9 (Afanas'ev and Stesmans, 2000)."], "quench_ps": 13.8, "partly_crystallised": false, "density_g_cm3": 6.605, "optical_permittivity_zz": 3.562, "gap_ev": {"r2scan": 4.712, "hse06": 5.762, "dielectric_dependent_pbe0": 6.805, "dielectric_dependent_pbe0_with_vibrations": 6.727}, "cations": {"Al": {"anions_around": 4.6, "median_bond_angstrom": 1.808}, "Hf": {"anions_around": 6.6, "median_bond_angstrom": 2.128}}, "largest_force_left_ev_angstrom": 0.027, "structure_from_learned_potential": {"lattice_angstrom": [[10.969, 0.0, 0.0], [0.0, 10.969, 0.0], [0.0, 0.0, 10.969]], "sites_fractional": [["O", 0.7333, 0.0689, 0.5958], ["O", 0.1967, 0.3906, 0.5133], ["O", 0.6521, 0.5876, 0.9944], ["O", 0.3392, 0.4156, 0.8279], ["O", 0.7647, 0.4829, 0.4072], ["Al", 0.8196, 0.0378, 0.1985], ["O", 0.9248, 0.3694, 0.2627], ["O", 0.1515, 0.3417, 0.2653], ["O", 0.6757, 0.3422, 0.1348], ["Hf", 0.7596, 0.6913, 0.4604], ["O", 0.778, 0.2688, 0.4911], ["Al", 0.0032, 0.8765, 0.5022], ["O", 0.9471, 0.9695, 0.6215], ["O", 0.0989, 0.3746, 0.765], ["Al", 0.164, 0.6685, 0.1069], ["O", 0.5368, 0.0443, 0.3837], ["Al", 0.573, 0.4523, 0.0598], ["Hf", 0.0218, 0.2868, 0.1284], ["Al", 0.4526, 0.0719, 0.9956], ["Hf", 0.3657, 0.3648, 0.4787], ["Al", 0.0525, 0.5765, 0.55], ["O", 0.4783, 0.087, 0.1586], ["O", 0.2531, 0.5694, 0.0053], ["Al", 0.0926, 0.2955, 0.6023], ["O", 0.6015, 0.36, 0.9145], ["O", 0.0302, 0.2406, 0.4404], ["O", 0.8345, 0.9655, 0.8917], ["O", 0.9274, 0.3914, 0.9888], ["O", 0.8566, 0.4587, 0.7594], ["O", 0.9713, 0.2012, 0.6629], ["O", 0.0308, 0.0089, 0.414], ["Al", 0.6453, 0.6961, 0.8633], ["O", 0.1642, 0.0802, 0.7969], ["O", 0.3743, 0.4604, 0.3225], ["O", 0.5406, 0.5664, 0.1803], ["O", 0.3862, 0.1787, 0.8895], ["Hf", 0.8917, 0.1153, 0.5039], ["Hf", 0.98, 0.0526, 0.7855], ["Hf", 0.266, 0.4503, 0.165], ["O", 0.5039, 0.8007, 0.2331], ["Hf", 0.9407, 0.8252, 0.9468], ["O", 0.1289, 0.7817, 0.5043], ["O", 0.4316, 0.2592, 0.629], ["O", 0.4497, 0.4924, 0.5895], ["O", 0.6925, 0.9421, 0.1859], ["Hf", 0.7285, 0.2319, 0.9776], ["O", 0.3372, 0.2137, 0.3616], ["Al", 0.9505, 0.3458, 0.8255], ["Hf", 0.2809, 0.7536, 0.6216], ["O", 0.9792, 0.4277, 0.5455], ["O", 0.6821, 0.8347, 0.5221], ["O", 0.623, 0.8523, 0.7717], ["O", 0.8672, 0.2088, 0.8593], ["Hf", 0.7499, 0.3253, 0.3115], ["Al", 0.3257, 0.312, 0.9515], ["O", 0.6139, 0.0821, 0.9453], ["Hf", 0.6011, 0.1724, 0.549], ["Hf", 0.5126, 0.4099, 0.7539], ["Al", 0.5441, 0.6248, 0.6025], ["O", 0.2816, 0.9239, 0.6876], ["O", 0.0743, 0.5308, 0.1312], ["O", 0.0683, 0.1268, 0.1989], ["Hf", 0.109, 0.9492, 0.1533], ["Hf", 0.3242, 0.1066, 0.6957], ["O", 0.0183, 0.601, 0.8774], ["Hf", 0.211, 0.8991, 0.869], ["O", 0.0365, 0.8542, 0.7985], ["O", 0.8479, 0.1682, 0.102], ["O", 0.5669, 0.2789, 0.3794], ["Hf", 0.79, 0.4264, 0.5846], ["Al", 0.8961, 0.6163, 0.7589], ["O", 0.6364, 0.8161, 0.9851], ["O", 0.3551, 0.9511, 0.9662], ["Al", 0.1731, 0.6963, 0.362], ["O", 0.1343, 0.7995, 0.0218], ["O", 0.8071, 0.1271, 0.3301], ["O", 0.0586, 0.9973, 0.9768], ["Al", 0.6764, 0.9406, 0.8917], ["Al", 0.5741, 0.891, 0.625], ["Hf", 0.1997, 0.5445, 0.8279], ["Al", 0.0461, 0.3992, 0.3825], ["Al", 0.9581, 0.5477, 0.0238], ["Al", 0.475, 0.168, 0.3012], ["O", 0.2376, 0.9859, 0.2733], ["O", 0.7678, 0.6954, 0.267], ["O", 0.4152, 0.3793, 0.0725], ["O", 0.925, 0.6565, 0.6057], ["Al", 0.9155, 0.7641, 0.2403], ["O", 0.9003, 0.6895, 0.0799], ["O", 0.1873, 0.3177, 0.0339], ["Hf", 0.6459, 0.7159, 0.1362], ["O", 0.0783, 0.5661, 0.391], ["O", 0.1758, 0.5938, 0.6492], ["O", 0.3154, 0.6904, 0.4431], ["O", 0.573, 0.6395, 0.4374], ["Al", 0.5499, 0.9552, 0.2508], ["O", 0.5494, 0.5922, 0.7752], ["O", 0.907, 0.7959, 0.4028], ["O", 0.2681, 0.6393, 0.2254], ["O", 0.0848, 0.7678, 0.2404], ["Hf", 0.442, 0.6399, 0.3198], ["O", 0.7044, 0.5884, 0.6139], ["O", 0.9224, 0.9134, 0.1635], ["Hf", 0.1683, 0.1307, 0.3669], ["O", 0.4944, 0.0348, 0.6349], ["O", 0.8103, 0.7147, 0.8458], ["O", 0.4641, 0.7661, 0.6162], ["O", 0.2104, 0.1616, 0.5676], ["O", 0.2649, 0.7226, 0.8098], ["O", 0.6495, 0.325, 0.6636]]}, "structure_after_r2scan": {"lattice_angstrom": [[11.028, -0.265, -0.109], [-0.265, 10.789, -0.17], [-0.109, -0.17, 11.059]], "sites_fractional": [["O", 0.7181, 0.0608, 0.5912], ["O", 0.1981, 0.3841, 0.5017], ["O", 0.6493, 0.592, 0.9991], ["O", 0.3399, 0.416, 0.8299], ["O", 0.7689, 0.4838, 0.4025], ["Al", 0.8204, 0.0339, 0.1944], ["O", 0.9274, 0.3631, 0.2699], ["O", 0.151, 0.3403, 0.2645], ["O", 0.6736, 0.3508, 0.1389], ["Hf", 0.7515, 0.6871, 0.4508], ["O", 0.7764, 0.2655, 0.4916], ["Al", 0.0025, 0.87, 0.5077], ["O", 0.9395, 0.964, 0.623], ["O", 0.1042, 0.3724, 0.7597], ["Al", 0.1615, 0.6644, 0.1068], ["O", 0.5342, 0.054, 0.3805], ["Al", 0.5689, 0.4552, 0.0623], ["Hf", 0.0174, 0.2859, 0.1291], ["Al", 0.464, 0.0813, 0.9905], ["Hf", 0.3685, 0.3726, 0.4754], ["Al", 0.056, 0.5898, 0.5497], ["O", 0.4835, 0.0958, 0.1563], ["O", 0.253, 0.5686, 0.0076], ["Al", 0.0959, 0.2951, 0.5977], ["O", 0.6017, 0.3628, 0.915], ["O", 0.024, 0.2355, 0.4431], ["O", 0.8433, 0.9613, 0.9039], ["O", 0.8978, 0.3855, 0.004], ["O", 0.8607, 0.4471, 0.7575], ["O", 0.9672, 0.2038, 0.6638], ["O", 0.0267, 0.0022, 0.4197], ["Al", 0.6538, 0.6948, 0.8661], ["O", 0.1649, 0.0798, 0.7984], ["O", 0.371, 0.465, 0.3218], ["O", 0.5237, 0.576, 0.1734], ["O", 0.3914, 0.1813, 0.8822], ["Hf", 0.8835, 0.107, 0.5027], ["Hf", 0.9825, 0.043, 0.7906], ["Hf", 0.2663, 0.4485, 0.1623], ["O", 0.4947, 0.8098, 0.2327], ["Hf", 0.9437, 0.8206, 0.9542], ["O", 0.1231, 0.7712, 0.515], ["O", 0.4296, 0.2618, 0.6232], ["O", 0.4422, 0.4993, 0.5978], ["O", 0.6865, 0.9397, 0.1809], ["Hf", 0.7431, 0.2566, 0.9804], ["O", 0.3362, 0.2132, 0.3637], ["Al", 0.9524, 0.3219, 0.7882], ["Hf", 0.2919, 0.7529, 0.625], ["O", 0.9843, 0.4292, 0.5455], ["O", 0.6826, 0.8348, 0.51], ["O", 0.6456, 0.8619, 0.7641], ["O", 0.879, 0.1986, 0.8641], ["Hf", 0.7527, 0.3205, 0.3098], ["Al", 0.3196, 0.3083, 0.9476], ["O", 0.6226, 0.0909, 0.9445], ["Hf", 0.5945, 0.1768, 0.5453], ["Hf", 0.5122, 0.4089, 0.7551], ["Al", 0.5472, 0.63, 0.6057], ["O", 0.2794, 0.9235, 0.691], ["O", 0.0729, 0.5175, 0.1253], ["O", 0.0581, 0.1247, 0.2054], ["Hf", 0.1077, 0.95, 0.1578], ["Hf", 0.3242, 0.1081, 0.695], ["O", 0.0223, 0.5917, 0.8827], ["Hf", 0.2139, 0.8992, 0.8734], ["O", 0.0343, 0.8487, 0.8036], ["O", 0.8412, 0.1695, 0.1068], ["O", 0.5653, 0.2899, 0.3808], ["Hf", 0.7933, 0.4333, 0.5798], ["Al", 0.9054, 0.6094, 0.7651], ["O", 0.6358, 0.8197, 0.9773], ["O", 0.3615, 0.9563, 0.9657], ["Al", 0.1719, 0.6997, 0.3618], ["O", 0.1369, 0.7977, 0.0251], ["O", 0.8058, 0.1174, 0.3308], ["O", 0.0677, 0.9975, 0.9821], ["Al", 0.684, 0.9487, 0.8934], ["Al", 0.5968, 0.9088, 0.6218], ["Hf", 0.2031, 0.5435, 0.8289], ["Al", 0.0517, 0.3972, 0.3866], ["Al", 0.953, 0.5388, 0.0232], ["Al", 0.4706, 0.1758, 0.2994], ["O", 0.2348, 0.9909, 0.2793], ["O", 0.7578, 0.6985, 0.2578], ["O", 0.4122, 0.3747, 0.0713], ["O", 0.9258, 0.6484, 0.6144], ["Al", 0.9136, 0.7567, 0.2389], ["O", 0.907, 0.6816, 0.0829], ["O", 0.1828, 0.309, 0.0303], ["Hf", 0.6338, 0.7294, 0.1332], ["O", 0.0816, 0.5647, 0.3923], ["O", 0.1827, 0.5894, 0.6489], ["O", 0.3158, 0.7113, 0.4399], ["O", 0.5648, 0.631, 0.4372], ["Al", 0.5485, 0.9656, 0.2468], ["O", 0.5569, 0.5939, 0.7745], ["O", 0.9106, 0.7797, 0.4025], ["O", 0.2623, 0.6393, 0.2277], ["O", 0.0832, 0.7665, 0.2417], ["Hf", 0.4374, 0.6506, 0.3191], ["O", 0.7035, 0.5903, 0.6077], ["O", 0.9191, 0.9076, 0.1629], ["Hf", 0.1635, 0.1339, 0.3726], ["O", 0.4918, 0.0382, 0.6336], ["O", 0.8163, 0.7031, 0.8515], ["O", 0.4733, 0.7724, 0.6207], ["O", 0.2041, 0.159, 0.5709], ["O", 0.2696, 0.725, 0.8138], ["O", 0.6477, 0.3339, 0.6584]]}, "run_times": ["r²SCAN and HSE06 on the channel's crystal in our DFT code (8 atoms): 40 s on 16 vCPUs (AMD EPYC).", "melt, quench and vibrations of the glass with PET-MAD, 6 runs (110 atoms): 1,183 to 3,055 s each on 4 vCPUs (AMD EPYC, Intel Xeon).", "r²SCAN relaxation of the glass in our DFT code, 6 runs (110 atoms): 103 to 421 s each on 16 vCPUs (AMD EPYC, Intel Xeon).", "levels of the glass in our DFT code, once with HSE06 and twice with dielectric-dependent PBE0, 6 runs (110 atoms): 289 to 497 s each on 16 vCPUs (AMD EPYC).", "melt and quench of the insulator on the channel with PET-MAD, 10 runs (236 atoms): 584 to 1,478 s each on 16 vCPUs (AMD EPYC, Intel Xeon).", "r²SCAN relaxation of the stack in our DFT code, 10 runs (236 atoms): 184 to 511 s each on 16 vCPUs (AMD EPYC, Intel Xeon)."]}